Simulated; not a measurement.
{"formula": "WMoCr", "space_group": "P3m1", "property": "Bader charges", "method": {"name": "r²SCAN, with Bader's analysis of the density", "program": "our DFT code", "known_error": "In our tests on over 100 crystals, our DFT code's and VASP's mean charges of an element differed by 0.01 e in the median, and by about 0.3 e at most, in perchlorates, where our DFT code's match a calculation with all the electrons."}, "notes": ["Sites are numbered by element in the order of the structure's list, and are given only where an element's atoms differ by 0.05 e or more.", "A Bader charge is not an oxidation state: in a salt it's usually smaller, and in an alloy it also counts how the atoms share the space.", "Our own script averages the atoms' charges, and gives any maximum of the density on a bond between two like atoms of a non-metal or metalloid to those atoms.", "Electrons between the atoms, as in an electride, count as an atom's unless the density has a maximum there.", "The values leave out spin–orbit coupling.", "The remaining notes are on the crystal's structure and ground state.", "r²SCAN puts the magnetic metals Cr, Fe and Co too low in energy beside many of their compounds, so one that has been made can seem unstable, most of all where that element is among its competing phases."], "caution": "The crystal's structure or ground state is in some doubt; see the notes after the results.", "values": {"mean_charges_e": {"W": -0.25, "Mo": -0.03, "Cr": 0.28}, "charges_of_unlike_sites_e": {"Mo1": -0.09, "Mo2": 0.03}, "mean_basin_volumes_Å3": {"W": 16.9, "Mo": 15.1, "Cr": 11.1}}, "structure": {"cell": {"a": 4.33, "c": 5.32}, "sites": [["W", "1a", 0, 0, 0], ["W", "1b", "1/3", "2/3", 0.3237], ["Mo", "1a", 0, 0, 0.4996], ["Mo", "1c", "2/3", "1/3", 0.6719], ["Cr", "1b", "1/3", "2/3", 0.8355], ["Cr", "1c", "2/3", "1/3", 0.161]], "relaxed_in": "r²SCAN", "starting_structure": "a calculated one from the Alexandria database"}, "ground_state": {"method": "r²SCAN", "program": "our DFT code", "energy_above_hull_meV_per_atom": 143, "magnetic_order": "ferromagnetic"}, "notes_on_the_results": {"notes": ["The remaining notes are on the crystal's structure and ground state.", "DFT often gives a metal weak moments that the real one lacks, so this one's may not be real."]}, "run_times": {"this_property": ["Our DFT code, r²SCAN single point with Bader charges (6 atoms, 1,152 k-points, spin-polarised): 2.2 min on 4 vCPUs (Intel Xeon)."]}}